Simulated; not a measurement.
{"formula": "Gd2W2O9", "space_group": "P2_1/c", "property": "lattice thermal conductivity", "of": {"temperature_K": 300}, "method": {"name": "the phonons' Boltzmann equation with three-phonon, four-phonon and isotope scattering but none by spins, and wave-like tunnelling between branches, on forces from r²SCAN", "program": "The DFT code, phono3py 4.13 and FourPhonon 1.3, with our own scripts for the force constants", "known_error": "In our test of r²SCAN near 300 K on 44 crystals that are bonded in three dimensions, it lay typically 13% above single crystals' measured values and 50% above polycrystals', and one in ten was off by a factor of 2. None of those was a metal or a magnet, or held hydrogen."}, "notes": ["The crystal is taken as perfectly ordered, and any mixing of its elements on one kind of site, as in a solid solution, would usually lower the conductivity, and greatly if their masses differ widely.", "The conductivity is a mean over directions, for the perfect lattice as it is at 0 K, whether or not that survives to this temperature.", "The force constants were fitted to the forces in 70 randomly displaced supercells, with Born charges found by perturbation theory with PBEsol+U, on the crystal as relaxed in that, with a U of 6.2 eV on W.", "The forces are those of the antiferromagnetic state that was calculated, at 0 K. Heat that the spins carry is left out, and so is their scattering of phonons. That scattering would lower the lattice's part, above all where the spins are disordered. In our test at 300 K, MnF₂, MnO and MnTe, and NiO and Fe₂O₃ with a U, came out at 0.7 to 1.4 times their measured conductivities, but Cr₂O₃ at 3.4 times.", "The strongest bonds set the cubic forces' share, which says little of a loosely held atom.", "The carriers' medians are weighted by the heat that each mode carries, and that of the free path needn't be the product of the other two. These medians follow whichever modes still carry the heat, so more scattering can raise them.", "The carriers' speed along a direction is only its part that way, and the figures that name no direction are of the mean.", "Branches are counted from the lowest at each wavevector.", "The phonons' mesh has 75 wavevectors, and a listed mode's share of the heat is that of all its equivalent wavevectors together. The modes nearest Γ also stand for the longer waves that the mesh misses, so their shares, and those of the lowest frequencies, depend on the mesh.", "Tunnelling between branches is in the conductivity, and is left out of the shares of the heat and of the medians.", "An element's sites are numbered in the order in which the structure lists them.", "The heat capacity and the diffusivity too are the vibrations' alone.", "Wavevectors q are in the reciprocal axes of the conventional cell.", "The values leave out spin–orbit coupling.", "The remaining notes are on the crystal's structure and ground state.", "In a wide-gap oxide of Ti, V, Nb, Ta, Mo or W, the gap in r²SCAN is typically 0 to 15% below the measured edge of absorption, by our tests.", "r²SCAN can choose the wrong magnetic order, or give one to a crystal that really has none."], "caution": "The crystal's structure or ground state is in some doubt; see the notes after the results.", "structure": {"cell": {"a": 7.579, "b": 9.726, "c": 9.19, "beta": 107.8}, "sites": [["Gd", "4e", 0.2107, 0.0474, 0.43], ["Gd", "4e", 0.2723, 0.0574, 0.8429], ["W", "4e", 0.0765, 0.7231, 0.4633], ["W", "4e", 0.4336, 0.7551, 0.7657], ["O", "4e", 0.0037, 0.0933, 0.1806], ["O", "4e", 0.0538, 0.1047, 0.6075], ["O", "4e", 0.0919, 0.2062, 0.931], ["O", "4e", 0.2366, 0.6341, 0.1439], ["O", "4e", 0.2455, 0.6848, 0.8643], ["O", "4e", 0.273, 0.6208, 0.5801], ["O", "4e", 0.3955, 0.2136, 0.3362], ["O", "4e", 0.4433, 0.0927, 0.6553], ["O", "4e", 0.489, 0.1153, 0.0909]], "relaxed_in": "r²SCAN", "starting_structure": "a calculated one from the Materials Project"}, "values": {"conductivity_W_per_m_K": 2.6, "conductivity_by_axis_W_per_m_K": {"a": 3.5, "b": 1.7, "c": 2.9}, "principal_conductivities_W_per_m_K": [1.7, 2.7, 3.5], "isotopically_pure_conductivity_W_per_m_K": 2.7, "conductivity_in_100_nm_grains_W_per_m_K": 2.1, "conductivity_by_axis_within_one_100_nm_grain_W_per_m_K": {"a": 2.6, "b": 1.5, "c": 2.3}, "frequency_below_which_heat_is_carried_in_100_nm_grains_cm-1": {"50%": 53, "90%": 228}, "percent_of_heat_by_the_lowest_three_branches_in_100_nm_grains": 56, "lattice_thermal_diffusivity_mm2_per_s": 1.1, "isochoric_heat_capacity_MJ_per_m3_K": 2.52, "heat_carriers": {"median_free_path_nm": 21, "median_speed_km_per_s": 2.3, "median_lifetime_ps": 9.0, "percent_of_heat_capacity_that_carries_half_the_heat": 0.63}, "heat_carriers_along_the_best_direction": {"median_speed_km_per_s": 2.3, "median_lifetime_ps": 12, "percent_of_heat_capacity_that_carries_half_the_heat": 0.2}, "heat_carriers_along_the_worst_direction": {"median_speed_km_per_s": 1.6, "median_lifetime_ps": 8.1, "percent_of_heat_capacity_that_carries_half_the_heat": 0.36}, "frequency_below_which_heat_is_carried_cm-1": {"50%": 47, "90%": 146}, "percent_of_heat_by_frequency_cm-1": {"0 to 50": 56, "50 to 100": 26, "100 to 150": 8, "150 to 200": 2, "200 to 250": 2, "250 to 300": 1, "over 300": 5}, "percent_of_heat_by_branch": {"1": 25, "2": 25, "3": 15, "4": 4, "5": 1, "6": 1, "7 to 156": 27}, "modes_that_carry_the_most_heat": [{"branch": 3, "at": "q = (1/5, 0, 0)", "equivalent_wavevectors": 2, "frequency_cm-1": 47, "speed_km_per_s": 4.8, "lifetime_ps": 24, "percent_of_heat": 7.8}, {"branch": 2, "at": "q = (0, 0, 1/5)", "equivalent_wavevectors": 2, "frequency_cm-1": 23, "speed_km_per_s": 3.7, "lifetime_ps": 34, "percent_of_heat": 5.2}, {"branch": 1, "at": "q = (1/5, 0, −1/5)", "equivalent_wavevectors": 2, "frequency_cm-1": 24, "speed_km_per_s": 2.3, "lifetime_ps": 58, "percent_of_heat": 4.1}, {"branch": 1, "at": "q = (1/5, 0, 0)", "equivalent_wavevectors": 2, "frequency_cm-1": 27, "speed_km_per_s": 2.9, "lifetime_ps": 32, "percent_of_heat": 3.7}, {"branch": 1, "at": "q = (0, 1/3, 1/5)", "equivalent_wavevectors": 4, "frequency_cm-1": 35, "speed_km_per_s": 2.5, "lifetime_ps": 14, "percent_of_heat": 2.5}, {"branch": 2, "at": "q = (1/5, 1/3, 0)", "equivalent_wavevectors": 4, "frequency_cm-1": 39, "speed_km_per_s": 2.6, "lifetime_ps": 12, "percent_of_heat": 2.4}, {"branch": 2, "at": "q = (0, 1/3, 1/5)", "equivalent_wavevectors": 4, "frequency_cm-1": 41, "speed_km_per_s": 2.9, "lifetime_ps": 9.1, "percent_of_heat": 2.3}, {"branch": 1, "at": "q = (1/5, 1/3, −1/5)", "equivalent_wavevectors": 4, "frequency_cm-1": 33, "speed_km_per_s": 2.1, "lifetime_ps": 18, "percent_of_heat": 2.2}], "heat_capacity_weighted_anharmonic_linewidth_percent_of_frequency": 2.5, "cubic_forces_at_classical_thermal_displacements_percent_of_harmonic": 14, "four_phonon_percent_of_heat_carrying_phonons_scattering": 5, "tunnelling_percent_of_conductivity": 21}, "ground_state": {"method": "r²SCAN", "program": "dft", "energy_above_hull_meV_per_atom": 0, "magnetic_order": "antiferromagnetic", "kind_of_order_is_decided_in_this_method": false}, "notes_on_the_results": {"notes": ["The direction of the lowest principal value lies along b.", "The conductivity would be 4% higher without four-phonon scattering, and unchanged in the relaxation-time approximation.", "Our own correction for the longest sound waves, which phono3py's mesh samples poorly, gives 14% of the conductivity.", "The grains' walls are taken to scatter every phonon. The conductivity in grains includes 0.57 W/(m K) of tunnelling, which was calculated again with the walls' scattering added to the modes' widths. The values by axis within one grain include tunnelling.", "Tunnelling isn't calculated again for the mean values without four-phonon scattering and with one isotope of each element, but is held at 0.56 W/(m K).", "By the fitted force constants, the lowest optical mode at Γ is 48 cm⁻¹, moving the atoms mostly along c, with 46% of its kinetic energy on W (25% on W1 and 21% on W2), 36% on Gd (24% on Gd2 and 12% on Gd1) and 18% on O; and the lowest mode of the waves that double the cell, at q = (0, 1/2, 0), is 30 cm⁻¹, moving the atoms mostly along c, with 43% of its kinetic energy on W (22% on W1 and 21% on W2), 40% on Gd (22% on Gd2 and 18% on Gd1) and 16% on O. Under 40 cm⁻¹ the fit can be off by tens of cm⁻¹, and can hide a weak instability. A mode can be low because its atoms are heavy, so these shares needn't show which atom is held most loosely.", "A separate calculation of its harmonic spectrum, by frozen waves, found no imaginary mode at its own wavevectors.", "The remaining notes are on the crystal's structure and ground state.", "Learned potentials relaxed some other structures of this formula and put them higher, and DFT didn't calculate them, so one may still be lower.", "The magnetic order is undecided, since the lowest states are too close to rank with confidence."]}, "run_times": {"this_property": ["Drawing of randomly displaced supercells: 10 s on 4 vCPUs (AMD EPYC).", "r²SCAN single point, 13 runs (spin-polarised): from 4 s (156 atoms, 2 k-points) to 8 s (260 atoms, 4 k-points) on one H100 GPU, summing to 66 s.", "r²SCAN single point, 48 runs (spin-polarised): from 39 s (208 atoms, 1 k-point) to 13 min (260 atoms, 2 k-points) on 16 vCPUs, summing to 1.8 h.", "r²SCAN single point, 13 runs (spin-polarised): from 97 s (156 atoms, 2 k-points) to 12 min (156 atoms, 4 k-points) on 4 vCPUs, summing to 50 min.", "PBEsol+U single point, 2 runs (52 atoms, spin-polarised): 26 s (20 k-points) and 98 s (72 k-points) on 16 vCPUs (AMD EPYC).", "PBEsol+U relaxation (52 atoms, 20 k-points, spin-polarised, 7 steps): 71 s on 16 vCPUs (AMD EPYC).", "PBEsol+U single point with band energies, 3 runs (52 atoms, 72 k-points, spin-polarised): from 1.8 min (bands at 15 k-points) to 2.8 min (bands at 96 k-points) on 16 vCPUs (AMD EPYC), summing to 6.5 min.", "PBEsol+U DFPT permittivity and Born charges with their ground state (52 atoms, 20 k-points, 72-point k-mesh for the field's response in a reduced basis, spin-polarised): 19 min on 32 vCPUs (AMD EPYC).", "phono3py and FourPhonon, phonon Boltzmann transport with three-phonon scattering and randomly sampled four-phonon processes, after a fit of force constants to given forces (52 atoms, 75 three-phonon q-points): 29 min on 16 vCPUs (AMD EPYC).", "Together these used 53 vCPU-hours and 66 s of an H100."]}}